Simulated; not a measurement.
{"material": "amorphous SiO₂/largely crystalline HfO₂ with an oxide layer of 75% Sc and 25% Ba", "family": "dipole layers between amorphous silica and largely crystalline hafnia", "design": {"dopant": "Ba", "codopant": "Sc", "share": 75}, "added_cations_1e14_per_cm2": {"Ba": 1.81, "Sc": 5.44}, "method": "Learned potentials made this structure. NEP89 quenched the two films, and PET-MAD relaxed them, and then, with every mass set to 25 u, melted the middle of the stack at 5000 K, held it at 3200 K for 4.5 ps, cooled it to 1400 K in 9 ps and then to 100 K, and relaxed it. r²SCAN at 500 eV (PAW, Γ point, dipole correction) then relaxed it for up to 12 steps, towards 0.12 eV/Å. Atoms tagged 0 stayed where the potentials put them, and those tagged 2 moved as one body. The undoped stacks' and crystalline oxides' values were calculated beforehand in the DFT code, with the same PAW files. A threshold shift is the vacuum step of a blank, which is the same stack with a layer of HfO₂, less this stack's.", "check_against_measurements": "This method missed its check: for six elements, differences between mean shifts were 0.32 V off, where 0.25 was allowed and predicting no change gives 0.44. That supports a large change's direction, and not its size. The other quantities are unchecked. No measured shift was compared for Ba. Measured with Sc alone, in other stacks: −0.05 V for a whole film of its oxide, with fixed charge taken out (Adachi et al., ECS Transactions 11(4), 157, 2007).", "limits": "There is no silicon channel, gate metal or fixed charge, and the layer was put at the interface by hand. The potentials have no explicit long-range electrostatics. PET-MAD's energies favour large dipoles more than r²SCAN's do, so it probably exaggerates differences between layers. The slab's free faces can set its gap. The melt's height is fixed by an assumed volume for each oxide, which the added thickness mostly repeats.", "note": "This is one small glass. Its step scatters from glass to glass by 0.6 to 1.2 V, depending on the layer, so only the mean of many is a prediction. A state's shares are as the DFT code divides it among the atoms, and another division would give other shares.", "zero_of_the_shifts": "The blank only adds HfO₂ to HfO₂, which should shift nothing, yet its vacuum step lies 0.26 ± 0.05 V from that of the stack with no layer, for an unknown cause. So the zero of these shifts is unsure by about that much, and those from the blank were mostly more negative than the measured ones.", "threshold_shift_of_all_cells_V": {"mean": -0.555, "standard_error": 0.081, "cells": 128, "mean_from_the_stack_with_no_layer": -0.291}, "r2SCAN": {"vacuum_step_hafnia_less_silica_eV": -1.123, "slab_gap_eV": 4.186, "highest_filled_state_shares": {"Si": 0.01, "O": 0.95, "Hf": 0.02, "Sc": 0.01, "Ba": 0.01}, "lowest_empty_state_shares": {"Si": 0.05, "O": 0.29, "Hf": 0.0, "Sc": 0.65, "Ba": 0.0}, "threshold_shift_V": -0.478, "largest_force_left_eV_per_angstrom": 0.067, "dopants": {"Ba": {"effective_coordination_number": 6.0, "oxygen_bond_angstrom": 2.749, "share_of_its_oxygens_on_Si": 0.54, "share_of_its_oxygens_on_Hf": 0.62}, "Sc": {"effective_coordination_number": 4.62, "oxygen_bond_angstrom": 2.057, "share_of_its_oxygens_on_Si": 0.48, "share_of_its_oxygens_on_Hf": 0.61}}, "Si_O_Si_bridges": 41, "oxygens_on_one_Si": 14, "O_O_bonds": 0}, "structure_from_the_learned_potentials": {"cell_angstrom": [10.5, 10.5, 29.0], "elements": "Si Si Si Si O Si O O O O O O O O Si O Si O O O O Si Si O Si O Si Si O Si O Si O O Si O O Si Si O Si O O O Si O Si O O O O O O O O Si O O O Si O O O O O O Si O O O Si O O O O Hf Hf Hf O O Hf O Hf O Hf O O Hf O O Hf Hf O O Hf Hf O O Hf Hf O O O O Hf O O Hf O Hf O O Hf O O O O O O O Hf O O O O Hf Hf O O O O O Hf Hf O O O O O O O O Hf Hf O O O O Sc O Sc Sc O Sc O Ba O Sc O Ba O O Sc", "tags": "1011010101001010100110011001000000101001000111001101111100101101010111101222222221111221111221211111112211122121212122121112112122111222121222221111111111111111111", "positions_angstrom": [[8.453, 0.123, 11.849], [0.029, 0.477, 6.44], [2.193, 6.659, 16.227], [1.5, 1.01, 10.154], [0.359, 4.674, 5.801], [7.178, 2.95, 11.318], [9.82, 3.483, 7.823], [0.255, 0.649, 15.377], [0.684, 6.24, 8.011], [7.494, 1.413, 11.782], [0.181, 1.954, 5.789], [3.672, 9.9, 8.093], [10.229, 7.443, 10.331], [10.15, 7.222, 5.812], [4.795, 3.878, 9.703], [7.643, 7.976, 5.89], [10.319, 6.159, 9.414], [6.54, 6.491, 7.688], [8.519, 3.264, 5.52], [5.376, 10.164, 10.283], [3.678, 9.143, 12.828], [5.299, 6.483, 8.7], [2.772, 0.63, 7.491], [4.086, 4.384, 13.16], [10.482, 10.293, 14.067], [7.267, 3.893, 7.743], [9.726, 9.904, 8.961], [3.177, 4.863, 11.942], [4.418, 3.445, 8.192], [9.18, 8.419, 6.317], [9.658, 9.838, 5.641], [4.358, 3.107, 6.622], [4.987, 6.878, 5.61], [2.139, 1.494, 8.719], [0.461, 3.747, 11.386], [1.559, 10.446, 6.649], [5.495, 7.586, 11.737], [0.732, 6.16, 6.381], [6.57, 6.749, 6.1], [5.419, 8.061, 9.092], [3.713, 6.039, 6.272], [9.44, 8.628, 7.936], [3.912, 6.239, 7.876], [5.74, 2.881, 10.518], [4.328, 9.294, 9.432], [3.085, 6.507, 11.991], [8.556, 4.02, 8.698], [9.779, 0.637, 7.885], [5.843, 3.044, 17.695], [1.378, 9.861, 13.335], [2.232, 6.563, 5.879], [0.702, 2.292, 10.73], [5.518, 5.359, 9.8], [9.698, 8.917, 14.334], [8.247, 3.275, 10.102], [2.778, 0.049, 12.836], [7.074, 5.351, 5.45], [8.817, 5.601, 9.021], [9.696, 3.785, 12.323], [9.993, 3.36, 6.212], [0.525, 4.923, 10.28], [2.579, 0.561, 11.274], [3.708, 4.437, 5.924], [0.591, 10.184, 9.82], [3.584, 1.677, 6.533], [1.724, 4.222, 12.432], [7.146, 3.866, 6.118], [3.418, 4.165, 10.514], [3.284, 8.463, 10.362], [8.585, 10.05, 10.206], [3.933, 7.922, 11.783], [5.812, 2.971, 5.888], [5.966, 0.365, 17.937], [0.628, 6.538, 23.498], [7.631, 6.538, 23.49], [4.131, 10.419, 22.02], [5.88, 2.584, 23.12], [7.63, 10.421, 22.022], [5.88, 4.054, 21.728], [9.382, 6.583, 21.535], [9.379, 2.584, 23.127], [4.156, 0.275, 19.879], [4.119, 9.697, 18.105], [7.718, 2.612, 19.386], [0.855, 9.227, 18.072], [5.881, 6.582, 21.535], [9.381, 4.055, 21.736], [2.446, 3.829, 14.692], [7.911, 7.676, 19.113], [4.128, 5.678, 19.809], [7.533, 9.371, 18.157], [7.631, 5.169, 22.017], [7.626, 3.732, 23.548], [2.434, 2.977, 16.509], [0.631, 5.171, 22.023], [5.502, 7.515, 16.274], [3.869, 2.76, 19.178], [2.767, 8.354, 18.812], [7.78, 3.713, 17.442], [2.281, 1.536, 19.437], [4.438, 4.043, 15.52], [7.444, 3.857, 15.409], [2.377, 1.335, 21.538], [2.379, 9.307, 21.736], [9.355, 1.337, 19.254], [0.674, 0.051, 19.896], [7.349, 8.587, 16.239], [0.628, 10.422, 22.023], [5.882, 1.332, 21.537], [6.022, 6.504, 19.389], [2.376, 6.586, 21.539], [5.734, 5.793, 17.523], [4.13, 5.17, 22.019], [9.067, 5.2, 17.695], [4.132, 6.536, 23.493], [9.031, 2.19, 17.274], [9.379, 9.306, 21.731], [4.131, 3.729, 23.546], [2.327, 0.258, 17.812], [5.881, 9.304, 21.731], [5.824, 1.786, 19.363], [7.668, 0.075, 19.868], [7.546, 5.287, 19.915], [0.63, 1.289, 23.498], [0.652, 5.272, 19.94], [9.376, 6.209, 19.343], [2.38, 2.583, 23.123], [0.61, 2.379, 18.779], [7.629, 8.98, 23.548], [0.627, 8.981, 23.548], [5.573, 8.267, 18.434], [6.238, 6.692, 14.605], [2.206, 6.512, 19.434], [2.379, 7.834, 23.124], [4.131, 8.978, 23.547], [0.63, 3.732, 23.55], [2.418, 5.699, 17.581], [7.63, 1.289, 23.497], [0.342, 7.644, 19.147], [4.129, 1.287, 23.492], [2.38, 4.056, 21.734], [9.38, 1.335, 21.541], [5.88, 7.832, 23.12], [9.379, 7.833, 23.121], [3.675, 7.074, 15.825], [3.3, 1.237, 13.772], [8.97, 6.213, 13.978], [7.662, 9.328, 12.468], [9.077, 4.254, 14.108], [1.775, 5.688, 14.985], [4.089, 4.126, 17.52], [5.895, 4.735, 14.224], [4.628, 9.426, 16.217], [8.016, 7.875, 14.352], [9.709, 0.513, 12.768], [0.532, 7.221, 12.715], [7.024, 3.862, 12.66], [0.475, 2.251, 16.505], [9.459, 10.088, 17.972], [5.332, 1.234, 15.307], [1.23, 7.929, 16.536], [0.347, 3.454, 14.929], [6.68, 8.78, 10.757]]}, "structure_after_r2SCAN": {"cell_angstrom": [10.5, 10.5, 29.0], "elements": "Si Si Si Si O Si O O O O O O O O Si O Si O O O O Si Si O Si O Si Si O Si O Si O O Si O O Si Si O Si O O O Si O Si O O O O O O O O Si O O O Si O O O O O O Si O O O Si O O O O Hf Hf Hf O O Hf O Hf O Hf O O Hf O O Hf Hf O O Hf Hf O O Hf Hf O O O O Hf O O Hf O Hf O O Hf O O O O O O O Hf O O O O Hf Hf O O O O O Hf Hf O O O O O O O O Hf Hf O O O O Sc O Sc Sc O Sc O Ba O Sc O Ba O O Sc", "tags": "1011010101001010100110011001000000101001000111001101111100101101010111101222222221111221111221211111112211122121212122121112112122111222121222221111111111111111111", "positions_angstrom": [[8.408, 0.067, 11.852], [0.029, 0.477, 6.44], [2.083, 6.232, 15.75], [1.457, 0.982, 10.111], [0.359, 4.674, 5.801], [7.157, 2.883, 11.245], [9.82, 3.483, 7.823], [0.217, 0.017, 15.481], [0.684, 6.24, 8.011], [7.463, 1.356, 11.736], [0.181, 1.954, 5.789], [3.672, 9.9, 8.093], [10.232, 7.385, 10.36], [10.15, 7.222, 5.812], [4.804, 3.892, 9.681], [7.643, 7.976, 5.89], [10.329, 6.138, 9.404], [6.54, 6.491, 7.688], [8.519, 3.264, 5.52], [5.352, 10.156, 10.272], [3.651, 9.168, 12.787], [5.299, 6.483, 8.7], [2.772, 0.63, 7.491], [4.084, 4.196, 12.998], [10.38, 9.978, 14.004], [7.267, 3.893, 7.743], [9.726, 9.904, 8.961], [3.159, 4.809, 11.877], [4.418, 3.445, 8.192], [9.18, 8.419, 6.317], [9.658, 9.838, 5.641], [4.358, 3.107, 6.622], [4.987, 6.878, 5.61], [2.139, 1.494, 8.719], [0.435, 3.698, 11.274], [1.559, 10.446, 6.649], [5.463, 7.608, 11.707], [0.732, 6.16, 6.381], [6.57, 6.749, 6.1], [5.385, 8.065, 9.063], [3.713, 6.039, 6.272], [9.44, 8.628, 7.936], [3.912, 6.239, 7.876], [5.708, 2.842, 10.476], [4.296, 9.283, 9.436], [3.078, 6.457, 11.991], [8.556, 4.02, 8.698], [9.779, 0.637, 7.885], [5.697, 2.734, 17.436], [1.259, 9.703, 13.175], [2.232, 6.563, 5.879], [0.567, 2.198, 10.676], [5.566, 5.354, 9.787], [9.576, 8.609, 14.085], [8.236, 3.211, 10.055], [2.628, -0.032, 12.759], [7.074, 5.351, 5.45], [8.817, 5.601, 9.021], [9.682, 3.885, 12.194], [9.993, 3.36, 6.212], [0.557, 4.855, 10.162], [2.542, 0.55, 11.227], [3.708, 4.437, 5.924], [0.612, 10.126, 9.777], [3.584, 1.677, 6.533], [1.739, 4.05, 12.267], [7.146, 3.866, 6.118], [3.406, 4.228, 10.401], [3.256, 8.436, 10.35], [8.604, 10.035, 10.211], [3.892, 7.895, 11.778], [5.812, 2.971, 5.888], [5.769, 0.016, 17.477], [0.423, 6.117, 23.023], [7.427, 6.116, 23.016], [3.926, 9.998, 21.546], [5.676, 2.162, 22.646], [7.426, 10.0, 21.547], [5.676, 3.633, 21.253], [9.178, 6.161, 21.06], [9.175, 2.162, 22.653], [3.969, -0.136, 19.438], [3.903, 9.367, 17.643], [7.56, 2.186, 19.077], [0.662, 8.933, 17.392], [5.677, 6.16, 21.06], [9.176, 3.633, 21.262], [2.398, 3.252, 14.421], [7.659, 7.283, 18.709], [3.921, 5.28, 19.332], [7.3, 8.99, 17.774], [7.426, 4.747, 21.543], [7.422, 3.31, 23.073], [2.231, 2.689, 16.363], [0.426, 4.749, 21.549], [5.273, 7.206, 15.851], [3.702, 2.359, 18.857], [2.518, 8.048, 18.292], [7.636, 3.389, 17.28], [2.089, 1.158, 19.006], [4.326, 3.437, 15.268], [7.319, 3.472, 15.233], [2.172, 0.913, 21.064], [2.175, 8.886, 21.262], [9.176, 0.896, 18.858], [0.49, -0.355, 19.407], [7.115, 8.328, 15.844], [0.424, 10.0, 21.549], [5.678, 0.91, 21.063], [5.814, 6.109, 18.907], [2.172, 6.164, 21.065], [5.556, 5.45, 17.033], [3.926, 4.748, 21.544], [8.998, 4.844, 17.236], [3.928, 6.114, 23.019], [8.858, 1.827, 16.956], [9.175, 8.884, 21.257], [3.927, 3.307, 23.072], [2.16, -0.039, 17.349], [5.677, 8.882, 21.256], [5.653, 1.379, 18.976], [7.403, -0.312, 19.444], [7.347, 4.84, 19.351], [0.425, 0.867, 23.024], [0.461, 4.959, 19.472], [9.214, 5.899, 18.857], [2.176, 2.162, 22.649], [0.394, 2.039, 18.496], [7.424, 8.558, 23.074], [0.423, 8.56, 23.074], [5.321, 7.894, 18.0], [6.141, 6.384, 14.271], [1.988, 6.221, 18.961], [2.174, 7.412, 22.65], [3.926, 8.557, 23.073], [0.426, 3.31, 23.076], [2.35, 5.404, 17.162], [7.426, 0.867, 23.023], [0.127, 7.291, 18.473], [3.925, 0.865, 23.018], [2.176, 3.634, 21.26], [9.175, 0.913, 21.066], [5.676, 7.41, 22.646], [9.175, 7.411, 22.646], [3.535, 6.633, 15.204], [2.998, 1.224, 13.714], [8.886, 5.933, 13.985], [7.555, 9.294, 12.41], [8.995, 3.981, 14.022], [1.586, 5.15, 14.665], [3.891, 3.726, 17.25], [5.807, 4.413, 14.138], [4.399, 9.086, 15.758], [7.862, 7.564, 14.088], [9.58, 0.436, 12.893], [0.466, 6.87, 12.751], [7.042, 3.767, 12.586], [0.329, 1.906, 16.284], [9.201, 9.662, 17.592], [5.457, 0.91, 14.987], [1.146, 7.552, 15.948], [0.247, 2.862, 14.595], [6.658, 8.761, 10.687]]}, "run_times": ["melt and quench of 2 cells with the learned potential PET-MAD, 64 runs (163 atoms): 2,089 to 5,390 s each on 4 vCPUs (AMD EPYC, Intel Xeon).", "r²SCAN relaxation, 128 runs (163 atoms): 116 to 1,160 s each on 16 vCPUs (AMD EPYC, Intel Xeon).", "HSE06 single point, 4 runs (163 atoms): 442 to 1,558 s each on 16 vCPUs (AMD EPYC, Intel Xeon)."]}